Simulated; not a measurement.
{"formula": "Mg4TeSe3", "space_group": "R3m", "property": "point defect", "of": {"defect": "Te vacancy"}, "method": {"name": "r²SCAN+rVV10 supercell at one k-point, searched from several starting structures in PBEsol, corrected for its size, and set against HSE06's band edges", "program": "VASP 6.6.1, with our DFT code for the band edges and the permittivity, and pydefect 0.10.1 for the correction", "known_error": "Seven anion vacancies' levels were 0.6 eV from measured ones on average; formation energies were 0.5 eV off for Schottky and Frenkel pairs, nearly all in halides, and a like calculation of neutral oxygen vacancies was 0.8 eV off."}, "notes": ["Charges from +2 to −2 were calculated, in a supercell of 56 atoms whose images lie 11.3 Å apart. There, at one mean-value k-point, away from Γ, VASP relaxed 14 defect structures with PBEsol, and then, with r²SCAN+rVV10, the best at each charge that the defect held. A relaxation stops, often at its first step in the second functional, once it is predicted to gain under 4 meV more in the first or 8 meV in the second, and that gain is counted. One that runs out of steps may have up to 50 meV left. The size correction (after Kumagai and Oba) uses a static permittivity of 6.9.", "The remaining notes are on the crystal's structure and ground state.", "The gap in r²SCAN+rVV10 is typically 20 to 30% too narrow, by our tests.", "With spin–orbit coupling a gap in r²SCAN+rVV10 is usually too narrow, so it needn't be nearer the real one than the gap without."], "caution": "Some of these results are doubtful; see the notes after them.", "values": {"host_band_gap_eV": 2.46, "stable_charges": [2, 1, 0], "transition_levels": [{"charges": "+2/+1", "above_valence_band_eV": 0.79, "below_conduction_band_eV": 1.66}, {"charges": "+1/0", "above_valence_band_eV": 0.86, "below_conduction_band_eV": 1.59}], "formation_energy_with_fermi_level_at_valence_band_top_eV": {"+2": -0.49, "+1": 0.3, "0": 1.16, "-1": 3.66, "-2": 6.82}, "formation_energy_with_fermi_level_in_mid_gap_eV": 1.16, "growth_for_these_energies": {"favours_the_defect": "most", "chemical_potentials_from_elements_at_0_K_eV": {"Te": -2.06}, "in_equilibrium_with": ["the phases into which the crystal would decompose, in its place", "elemental Mg", "solid MgTe from the Materials Project"]}, "opposite_growth": {"chemical_potentials_from_elements_at_0_K_eV": {"Te": -0.09}, "in_equilibrium_with": ["the phases into which the crystal would decompose, in its place", "solid MgTe from the Materials Project", "solid MgTe₂ from the Materials Project"], "adds_to_formation_energy_eV": 1.97}, "unpaired_electrons": {"+2": 0, "+1": 1, "0": 0}, "capture_of_a_carrier": {"charge_before": 1, "captures": "electron", "zero_phonon_line_eV": 1.59, "relaxation_energy_eV": 0.84, "mean_phonon_energy_meV": 23, "huang_rhys_factor": 36.0, "classical_barrier_to_nonradiative_capture_eV": 0.17, "emission_peak_if_radiative_eV": 0.75, "emission_width_at_300_K_eV": 0.51}}, "structure": {"cell": {"a": 4.278, "c": 42.023}, "sites": [["Mg", "3a", 0, 0, 0], ["Mg", "3a", 0, 0, 0.2403], ["Mg", "3a", 0, 0, 0.4936], ["Mg", "3a", 0, 0, 0.7467], ["Te", "3a", 0, 0, 0.3065], ["Se", "3a", 0, 0, 0.0611], ["Se", "3a", 0, 0, 0.5547], ["Se", "3a", 0, 0, 0.8078]], "relaxed_in": "r²SCAN+rVV10", "starting_structure": "a calculated one, made by putting other elements into a structure from the Materials Project or the Crystallography Open Database and relaxing it with the learned potential PET-OMat"}, "ground_state": {"method": "r²SCAN+rVV10", "program": "our DFT code", "energy_above_hull_meV_per_atom": 37, "magnetic_order": "none"}, "notes_on_the_results": {"notes": ["Aligned by the mean electrostatic potential, HSE06's valence-band top lies 0.28 eV below r²SCAN+rVV10's, and its conduction-band bottom 0.03 eV above r²SCAN+rVV10's, whose gap is 2.15 eV with the supercell's settings. These values leave out spin–orbit coupling, which narrows the ground state's gap by 0.27 eV. Unless it is said below, a deep level stays put while those edges move, so its depth changes by that edge's shift.", "No negative state was found to be stable in the gap (though the crossing (0/−1) lies only 0.04 eV inside the conduction band).", "At a charge of +2, its 4 nearest Mg (at first 2.72 to 2.78 Å away) move about 0.55 Å outwards. At a charge of +1, with one unpaired electron, its 4 nearest Mg (at first 2.72 to 2.78 Å away) move by up to 0.5 Å outwards and 0.2 Å inwards. At a charge of 0, its 4 nearest Mg (at first 2.72 to 2.78 Å away) move by up to 0.2 Å outwards and 0.5 Å inwards.", "At a charge of −2 it or the atoms near it can rearrange, but the best such structure that was found misses being stable by 0.75 eV where it comes nearest: one Mg atom nearby moves 1.1 Å towards the site, and then has 2 Te at 2.90 Å, 3 Mg at 3.07 to 3.22 Å and 1 Se at 3.08 Å, while 2 other Mg atoms move 0.6 to 0.7 Å towards the site.", "These energies put the crystal 37 meV per atom above its competing phases of other formulas, so it is taken as level with them, which narrows the chemical potentials' range or fixes them.", "At a charge of +1 the defect can capture an electron from the conduction-band bottom, which frees 1.59 eV. The atoms then move, by 3.9 amu^½ Å in mass-weighted distance, and give 0.84 eV to phonons, so the emission peaks at 0.75 eV. Of that relaxation, 0.13 eV is the correction for the cell's size, mostly for the ions' polarisation beyond it. The motion and its forces are only those within the cell. By the forces that set off that motion, the phonons' mean energy is 23 meV, and so the Huang–Rhys factor is 36. That makes the band 0.33 eV wide at half its height in the cold, and 0.51 eV at 300 K. The two states' parabolas cross 0.17 eV up, which is the classical barrier to capture without light. Any error in HSE06's gap passes into these energies. Stiff modes rule the phonons' mean energy, so the Huang–Rhys factor is a lower bound. In our tests in GaN, this method's emission peaks were 0.15 to 0.9 eV too low.", "With the Fermi level less than 0.25 eV above the valence-band top its energy is below zero, so it would form until it had pushed the Fermi level back.", "The charge +1 is stable by only 0.03 eV, which is within this method's error, so it may not be stable at all. Only the nearest neighbours are listed, so longer bonds may be left out. HSE06 often makes so wide a gap too narrow, by a few tenths of an eV or, in the widest, by over 2 eV, so levels may lie further from one edge or both than is given, and one just inside the true gap may be missed. The edges' error also passes into the formation energies of charged states, and of those with a shallow or localised carrier."]}, "run_times": {"this_property": ["Our DFT code, r²SCAN single point, 2 runs (8 atoms): 5 s (49 k-points) and 6 s (196 k-points) on 4 vCPUs (AMD EPYC 9R45).", "Our DFT code, r²SCAN single point with band energies, 3 runs (8 atoms): from 6 s (49 k-points, bands at 8 k-points) to 15 s (49 k-points, bands at 41 k-points) on 4 vCPUs, summing to 30 s.", "Our DFT code, HSE06 single point with band energies (8 atoms, 49 k-points, bands at 1 k-point): 48 s on 16 vCPUs (Intel Xeon).", "Our DFT code, r²SCAN DFPT Γ-point phonons, permittivity and Born charges with their ground state (8 atoms, 100 k-points, further k-points of its own for the field's response): 5 s on one H100 GPU.", "pydefect, finite-size charge corrections, 15 runs: 2 to 4 s each on 4 vCPUs (AMD EPYC), summing to 38 s.", "Its runs, timed or not, include those on the perfect crystal, and any on an element, but not those behind its hull of competing phases."]}}